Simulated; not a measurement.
{"formula": "C14H11NO", "space_group": "P-1", "property": "electric field gradients and quadrupole couplings", "method": {"name": "r²SCAN+rVV10", "program": "dft", "known_error": "In our tests on 74 crystals, 83 quadrupole couplings of various elements lay typically 10% from the measured ones, and within 25% four times in five, though small ones can be far off."}, "notes": ["The gradients are for atoms at rest. Vzz is the tensor's principal value of largest size. A coupling is the size of eQVzz/h, for the isotope's tabulated quadrupole moment Q (Stone, IAEA, INDC(NDS)-0833, 2021). A site's number counts its element's sites in the structure's order.", "Our tests had no ²H, and no ¹⁴N in a molecule. Where water or a CH₃, NH₃ or NH₄ group turns, a measured coupling is an average, and can be far smaller.", "The remaining notes are on the crystal's structure and ground state.", "In a crystal of molecules, the gap in r²SCAN+rVV10 was typically 35 to 45% narrower than by G₀W₀ in our tests."], "values": {"sites": {"C1": {"Vzz_1e21_V_per_m2": 3.39, "asymmetry": 0.11}, "C2": {"Vzz_1e21_V_per_m2": 3.09, "asymmetry": 0.27}, "C3": {"Vzz_1e21_V_per_m2": 2.76, "asymmetry": 0.12}, "C4": {"Vzz_1e21_V_per_m2": 2.16, "asymmetry": 0.54}, "C5": {"Vzz_1e21_V_per_m2": -2.87, "asymmetry": 0.21}, "C6": {"Vzz_1e21_V_per_m2": 3.18, "asymmetry": 0.07}, "C7": {"Vzz_1e21_V_per_m2": 1.83, "asymmetry": 0.75}, "C8": {"Vzz_1e21_V_per_m2": 2.85, "asymmetry": 0.13}, "C9": {"Vzz_1e21_V_per_m2": 2.6, "asymmetry": 0.24}, "C10": {"Vzz_1e21_V_per_m2": 2.61, "asymmetry": 0.27}, "C11": {"Vzz_1e21_V_per_m2": -0.8, "asymmetry": 0.5}, "C12": {"Vzz_1e21_V_per_m2": 2.45, "asymmetry": 0.34}, "C13": {"Vzz_1e21_V_per_m2": 3.28, "asymmetry": 0.18}, "C14": {"Vzz_1e21_V_per_m2": 3.38, "asymmetry": 0.53}, "H1": {"Vzz_1e21_V_per_m2": 2.85, "asymmetry": 0.05, "isotope": "2H", "quadrupole_coupling_size_MHz": 0.197, "highest_NQR_line_MHz": 0.15}, "H2": {"Vzz_1e21_V_per_m2": 2.88, "asymmetry": 0.08, "isotope": "2H", "quadrupole_coupling_size_MHz": 0.199, "highest_NQR_line_MHz": 0.153}, "H3": {"Vzz_1e21_V_per_m2": 2.75, "asymmetry": 0.07, "isotope": "2H", "quadrupole_coupling_size_MHz": 0.19, "highest_NQR_line_MHz": 0.146}, "H4": {"Vzz_1e21_V_per_m2": 2.92, "asymmetry": 0.06, "isotope": "2H", "quadrupole_coupling_size_MHz": 0.202, "highest_NQR_line_MHz": 0.154}, "H5": {"Vzz_1e21_V_per_m2": 2.65, "asymmetry": 0.0, "isotope": "2H", "quadrupole_coupling_size_MHz": 0.183, "highest_NQR_line_MHz": 0.137}, "H6": {"Vzz_1e21_V_per_m2": 2.67, "asymmetry": 0.21, "isotope": "2H", "quadrupole_coupling_size_MHz": 0.184, "highest_NQR_line_MHz": 0.148}, "H7": {"Vzz_1e21_V_per_m2": 2.9, "asymmetry": 0.08, "isotope": "2H", "quadrupole_coupling_size_MHz": 0.2, "highest_NQR_line_MHz": 0.154}, "H8": {"Vzz_1e21_V_per_m2": 2.87, "asymmetry": 0.07, "isotope": "2H", "quadrupole_coupling_size_MHz": 0.198, "highest_NQR_line_MHz": 0.152}, "H9": {"Vzz_1e21_V_per_m2": 2.85, "asymmetry": 0.08, "isotope": "2H", "quadrupole_coupling_size_MHz": 0.197, "highest_NQR_line_MHz": 0.151}, "H10": {"Vzz_1e21_V_per_m2": 2.74, "asymmetry": 0.03, "isotope": "2H", "quadrupole_coupling_size_MHz": 0.19, "highest_NQR_line_MHz": 0.144}, "H11": {"Vzz_1e21_V_per_m2": 2.89, "asymmetry": 0.05, "isotope": "2H", "quadrupole_coupling_size_MHz": 0.2, "highest_NQR_line_MHz": 0.153}, "O": {"Vzz_1e21_V_per_m2": -14.1, "asymmetry": 0.44, "isotope": "17O", "quadrupole_coupling_size_MHz": 8.7, "highest_NQR_line_MHz": 2.52}, "N": {"Vzz_1e21_V_per_m2": -6.39, "asymmetry": 0.5, "Vzz_axis": "at 78° to the line to its nearest atom, an H", "isotope": "14N", "quadrupole_coupling_size_MHz": 3.16, "highest_NQR_line_MHz": 2.77}}}, "structure": {"cell": {"a": 5.619, "b": 8.442, "c": 10.959, "alpha": 77.21, "beta": 86.46, "gamma": 79.03}, "sites": [["C", "2i", 0.0863, 0.2424, 0.0075], ["C", "2i", 0.1, 0.0386, 0.203], ["C", "2i", 0.0968, 0.4664, 0.2966], ["C", "2i", 0.1126, 0.7462, 0.3118], ["C", "2i", 0.115, 0.2441, 0.6286], ["C", "2i", 0.1289, 0.523, 0.6427], ["C", "2i", 0.1358, 0.8877, 0.7674], ["C", "2i", 0.147, 0.6844, 0.9623], ["C", "2i", 0.2077, 0.1061, 0.0902], ["C", "2i", 0.2162, 0.6001, 0.2752], ["C", "2i", 0.2375, 0.8925, 0.2913], ["C", "2i", 0.2335, 0.3791, 0.6045], ["C", "2i", 0.2557, 0.7485, 0.8502], ["C", "2i", 0.2665, 0.9419, 0.6482], ["H", "2i", 0.1726, 0.2929, 0.9199], ["H", "2i", 0.1808, 0.3529, 0.2685], ["H", "2i", 0.2239, 0.6265, 0.6246], ["H", "2i", 0.2412, 0.5767, 0.0257], ["H", "2i", 0.2535, 0.9246, 0.3818], ["H", "2i", 0.3507, 0.1229, 0.5126], ["H", "2i", 0.3919, 0.0514, 0.0689], ["H", "2i", 0.395, 0.5915, 0.2308], ["H", "2i", 0.4074, 0.3698, 0.5553], ["H", "2i", 0.4208, 0.8604, 0.2541], ["H", "2i", 0.4356, 0.6923, 0.8239], ["O", "2i", 0.4188, 0.8393, 0.6056], ["N", "2i", 0.2279, 0.1021, 0.5857]], "relaxed_in": "r²SCAN+rVV10", "starting_structure": "a measured one from the Crystallography Open Database"}, "ground_state": {"method": "r²SCAN+rVV10", "program": "dft", "energy_above_hull_meV_per_atom": 157, "magnetic_order": "none"}, "notes_on_the_results": {"notes": ["By Löwdin's projections, N's p orbital along the axis of Vzz holds 1.57 electrons, and the two across it 1.25 each on average. These counts move charge from anions to cations, so they compare only between sites with like neighbours, and to about 0.03 electron. In our tests such counts followed large changes of a gradient, but not always those of about 10%.", "The remaining notes are on the crystal's structure and ground state.", "Its volume ends 7% smaller than in the measured structure from which it began. The calculation leaves out thermal and zero-point expansion."]}, "run_times": {"this_property": ["r²SCAN+rVV10 single point with electric field gradients (54 atoms, 84 k-points): 21 s on 16 vCPUs (Intel Xeon).", "r²SCAN+rVV10 single point (54 atoms, 84 k-points): 33 s on 16 vCPUs (Intel Xeon).", "Together these used 14 vCPU-minutes."]}}